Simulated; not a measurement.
{"property": "XPS core-level shifts at a defect", "host": "4H-SiC", "formula": "SiC", "space_group": "P6_3mc", "defect": "C on a site of Si next to Cl on a site of C", "symbol": "C_Si–Cl_C(+1)", "charge": 1, "series": ["Core-level shifts of Cl in 4H-SiC", "Core-level shifts of the host's atoms around a guest on a site of C next to C on a site of Si in 4H-SiC"], "method": "Every value is calculated by DFT, and not measured, in the plane-wave PAW program VASP 6.6.1. The cell has 160 sites, on a lattice from r²SCAN in our DFT code, with one mean-value k-point, a cutoff of 410 eV and the PAW files C, Cl_GW and Si_GW. The start is the lowest state of this charge in an earlier search of many sites, shapes and spins, in r²SCAN and HSE06. Its relaxation is in the meta-GGA r²SCAN, as a closed shell. That state's bonds, charges and core levels are used to choose at most three atoms, within 5.5 Å of the defect. On that structure, r²SCAN, the screened hybrid HSE06 and the GGA PBEsol give each one's binding energy as the difference of two total energies (ΔSCF), without and with a whole core hole. Its electron leaves the cell, the valence electrons relax, and the atoms and the other core electrons are held. The hole has no spin, and there is no spin–orbit coupling. Such an energy holds a constant of the PAW file, so only its shift is given, from a reference in the same supercell. Our own code aligns each cell with the perfect one by its far atoms' core levels, and takes out the potential of a charged defect's images, as Kumagai and Oba's point charges (Phys. Rev. B 89, 195205) in the crystal's calculated static permittivity. Bader charges are from critic2, with the smooth valence density summed in the whole density's basins, so they can differ from all-electron ones. The warm-ups start from neutral atoms' density, which in a charged cell draws a harmless warning from VASP's mixer (BRMIX).", "definitions": "A positive shift is to a higher binding energy. It's that between two peaks of one sample, with one Fermi level, in the limit of few defects. A defect that moves the Fermi level also moves all the peaks together, which isn't counted. A charged defect's own potential is counted, with no screening by free carriers or by a nearby defect of the other sign. The initial-state part is from the Kohn–Sham core level in the ground state, and the screening part is the rest, which is negative where the electrons screen the hole better than at the reference. The final state is the one that an SCF with a closed shell reached, and there are no satellites, widths or intensities. Few atoms lie beside a dilute defect, so a shift doesn't show that its peak could be seen. A small v is a vacancy.", "lab_check": "This method missed its lab check, whose mark was a mean miss of 25%. On 36 shifts of a host's atom with one or two known bonds changed, r²SCAN's mean miss was 0.63 eV, or 56% of the measured shifts' mean size (59% in HSE06 and 52% in PBEsol). Of the 34 that were measured at 0.3 eV or more, it gave 33 the right sign and 1 almost no shift, but it gave the smaller shift of Si–H in silicon the wrong sign. All are lines of O, C, Si, Ge or As, so no metal's line was checked, and none was measured at a lone defect in a bulk crystal. They are of the same bond at a surface, at an interface or in a film, where its strain, screening and charge differ. Our shift was too large in 13 of the 14 where our defect was charged (mostly O–H), and too small in 15 of the 22 where it was neutral. On 6 shifts between two forms of a guest, mostly in heavily doped or implanted samples, r²SCAN's mean miss was 2.55 eV (89%), with every sign right. Most of that miss is from two shifts in SiO₂ between forms of opposite charge, which it made about 2.5 times too large.", "known_error": "In our tests in r²SCAN, a cell about twice as large moved 35 shifts at 16 charged defects by a mean 0.02 eV (1.5% of their mean size) and at most 0.08, and 12 shifts at 6 neutral ones by a mean 0.04 eV (6%) and at most 0.15, at a deep defect in silicon. A cutoff of 600 eV with harder PAW files for the light elements moved 20 shifts by a mean 0.01 eV (0.7%). Like atoms' core levels in the perfect cells differ by up to 0.04 eV, and mostly by under 0.01, so a shift of under 0.1 eV means little. Searching 61 defects again, with three times the random moves, found a lower state at 7 of their 183 stable charges (4%).", "notes": ["In our tests on a few gas molecules, the frozen core of this PAW file for Si made Si 2p shifts about 10% larger than all-electron ΔSCF's in PySCF with bonds to F or Cl, and about 20% with bonds to O."], "lines": [{"line": "Cl 2p", "atom": "Cl1", "which": "the defect's own Cl", "neighbours_in_r²SCAN": "3 Si at 2.24 Å and 1 C at 2.65 Å", "Bader_charge_in_r²SCAN_e": -0.88, "against": "the line of Cl_C(+3) in the same crystal", "shift_eV": {"r²SCAN": -1.3, "HSE06": -1.3, "PBEsol": -1.25}, "agreement_between_methods": "The three methods agree on the sign. They span 0.05 eV, or 4% of their mean size.", "parts_in_r²SCAN_eV": {"initial_state": -1.41, "screening": 0.11}, "alignment_and_images_included_in_r²SCAN_eV": -0.74, "reference_sites_in_r²SCAN": [{"neighbours": "4 Si at 2.28 to 2.38 Å", "Bader_charge_e": -0.92}]}, {"line": "C 1s", "atom": "C2", "which": "part of the defect itself, on no site of C's own or sharing one", "neighbours_in_r²SCAN": "3 C at 1.61 to 1.62 Å", "Bader_charge_in_r²SCAN_e": -0.31, "against": "the mean line of C's sites in the perfect crystal", "shift_eV": {"r²SCAN": 1.52, "HSE06": 1.48, "PBEsol": 1.58}, "agreement_between_methods": "The three methods agree on the sign. They span 0.10 eV, or 7% of their mean size.", "parts_in_r²SCAN_eV": {"initial_state": 2.11, "screening": -0.59}, "alignment_and_images_included_in_r²SCAN_eV": 0.33, "reference_sites_in_r²SCAN": [{"share": 0.5, "neighbours": "4 Si at 1.88 to 1.90 Å", "Bader_charge_e": -2.73, "shift_from_the_mean_eV": -0.03}, {"share": 0.5, "neighbours": "4 Si at 1.89 Å", "Bader_charge_e": -2.73, "shift_from_the_mean_eV": 0.03}]}, {"line": "Si 2p", "atom": "Si7", "which": "the Si whose bonds the defect changes most, or one of several such, which is on or near a site of its own, 2.2 Å from the nearest part of the defect", "neighbours_in_r²SCAN": "3 C at 1.82 Å and 1 Cl at 2.24 Å", "Bader_charge_in_r²SCAN_e": 2.71, "against": "the line of Si on the same kind of site in the perfect crystal", "note": "With the hole the lowest empty level lies only 0.14 eV in r²SCAN and 0.13 eV in PBEsol above the highest filled one, at this k-point. So some charge may have fallen towards that hole, or another final state may lie close by, and this shift is less sure.", "shift_eV": {"r²SCAN": 1.25, "HSE06": 1.35, "PBEsol": 1.14}, "shift_from_the_mean_line_of_all_its_sites_eV": {"r²SCAN": 1.27, "HSE06": 1.37, "PBEsol": 1.16}, "agreement_between_methods": "The three methods agree on the sign. They span 0.21 eV, or 17% of their mean size.", "parts_in_r²SCAN_eV": {"initial_state": 1.3, "screening": -0.05}, "alignment_and_images_included_in_r²SCAN_eV": 0.31, "reference_sites_in_r²SCAN": [{"share": 0.5, "neighbours": "4 C at 1.88 to 1.89 Å", "Bader_charge_e": 2.74, "shift_from_the_mean_eV": -0.02}, {"is_this_atom's": true, "share": 0.5, "neighbours": "4 C at 1.89 to 1.90 Å", "Bader_charge_e": 2.73, "shift_from_the_mean_eV": 0.02}]}], "structure_in_r²SCAN": {"shape": "One Cl lies on a 4-fold site of C, with 3 Si at 2.24 Å and 1 C at 2.65 Å. One C lies 0.82 Å from a 4-fold site of Si, with 3 C at 1.61 to 1.62 Å. Those two atoms are 2.65 Å apart. The site of C that holds Cl is of kind 1 of 2, which has 4 Si at 1.88 to 1.90 Å in the perfect crystal. The site of Si that holds C is of kind 1 of 2, which has 4 C at 1.88 to 1.89 Å in the perfect crystal.", "largest_force_eV_per_Å": 0.01, "triplet_above_the_closed_shell_at_this_structure_and_k_point_eV": 1.13, "nearest_and_most_shifted_atoms": {"columns": "atom, x, y and z (Å from the defect's middle), Bader charge (e), and initial-state shift (eV; C 1s, Cl 2p and Si 2p) from its own site in the perfect crystal, or for one of the defect's own atoms from its reference", "rows": ["Cl1 -0.003 1.249 -0.442 -0.88 -1.41", "C2 0.003 -1.249 0.442 -0.31 +2.11", "C3 -0.001 -0.550 1.897 -2.06 +0.87", "C4 1.389 -1.344 -0.381 -2.04 +0.91", "C5 -1.387 -1.353 -0.376 -2.04 +0.91", "Si6 -1.808 2.366 0.265 +2.72 +1.22", "Si7 -0.002 1.312 -2.679 +2.71 +1.30", "Si8 1.806 2.363 0.263 +2.72 +1.25", "Si9 1.470 -3.123 0.197 +2.74 +0.01", "Si10 -0.001 -2.283 2.612 +2.73 +0.02", "Si11 -1.484 -3.138 0.193 +2.74 +0.02", "C12 1.557 -3.171 2.070 -2.75 -0.03", "C13 -0.001 -4.068 -0.471 -2.75 -0.05", "C14 -1.558 -3.176 2.069 -2.76 -0.03", "C15 -3.089 1.303 -0.463 -2.73 +0.67", "C16 -1.547 2.192 2.059 -2.73 +0.66", "C17 1.553 4.006 -0.474 -2.73 +0.73"]}, "references": {"Cl_C(+3)": "One Cl lies on a 4-fold site of C, with 4 Si at 2.28 to 2.38 Å. The site of C that holds Cl is of kind 2 of 2, which has 4 Si at 1.89 Å in the perfect crystal."}, "primitive_cell_Å": ["3.0779 0.0000 0.0000", "-1.5390 2.6655 0.0000", "0.0000 0.0000 10.0772"], "supercell_matrix": [[0, 4, 0], [2, -1, -1], [-5, -2, 0]], "nearest_image_Å": 12.3}, "run_times": ["r²SCAN relaxation in VASP, with core levels and a triplet's single point, 2 runs (160 atoms): 345 to 731 s each on 16 vCPUs (AMD EPYC).", "r²SCAN relaxation of the perfect cell in VASP, with core levels and Bader charges (160 atoms): 369 s on 16 vCPUs (AMD EPYC).", "r²SCAN single point in VASP, and its Bader charges in critic2, 3 runs (160 atoms): 214 to 294 s each on 16 vCPUs (AMD EPYC).", "r²SCAN single points without a core hole and with each, in VASP, from a semilocal warm-up, 4 runs (160 atoms): 379 to 1,187 s each on 16 vCPUs (AMD EPYC).", "HSE06 single point without a core hole, in VASP, from a semilocal warm-up, 3 runs (160 atoms): 483 to 722 s each on 16 vCPUs (AMD EPYC).", "HSE06 single point with a core hole, in VASP, from a semilocal warm-up, 8 runs (160 atoms): 397 to 755 s each on 16 vCPUs (AMD EPYC, Intel Xeon).", "PBEsol single points without a core hole and with each, in VASP, from a semilocal warm-up, 4 runs (160 atoms): 153 to 409 s each on 16 vCPUs (AMD EPYC).", "PBEsol single point without a core hole, in VASP, from a semilocal warm-up (160 atoms): 72 s on 16 vCPUs (AMD EPYC)."]}